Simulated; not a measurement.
{"formula": "RbTlHg2F8", "space_group": "P2/m", "property": "Bader charges", "method": {"name": "r²SCAN, with Bader's analysis of the density", "program": "our DFT code", "known_error": "In our tests on over 100 crystals, our DFT code's and VASP's mean charges of an element differed by 0.01 e in the median, and by about 0.3 e at most, in perchlorates, where our DFT code's match a calculation with all the electrons."}, "notes": ["A Bader charge is not an oxidation state: in a salt it's usually smaller, and in an alloy it also counts how the atoms share the space.", "Our own script averages the atoms' charges, and gives any maximum of the density on a bond between two like atoms of a non-metal or metalloid to those atoms.", "The values leave out spin–orbit coupling.", "The remaining notes are on the crystal's structure and ground state.", "The gap of a halide in r²SCAN is typically 25 to 35% too narrow, by our tests."], "values": {"mean_charges_e": {"Rb": 0.91, "Tl": 1.93, "Hg": 1.33, "F": -0.69}, "mean_basin_volumes_Å3": {"Rb": 23.6, "Tl": 15.1, "Hg": 20.0, "F": 14.4}}, "structure": {"cell": {"a": 5.658, "b": 4.337, "c": 8.119, "beta": 95.36}, "sites": [["Rb", "1a", 0, 0, 0], ["Tl", "1c", 0, 0, 0.5], ["Hg", "2n", 0.4837, 0.5, 0.7353], ["F", "2m", 0.2506, 0, 0.7239], ["F", "2m", 0.2517, 0, 0.3247], ["F", "2n", 0.2314, 0.5, 0.5271], ["F", "2n", 0.2826, 0.5, 0.0591]], "relaxed_in": "r²SCAN", "starting_structure": "a calculated one from the Alexandria database"}, "ground_state": {"method": "r²SCAN", "program": "our DFT code", "energy_above_hull_meV_per_atom": 45, "magnetic_order": "none"}, "notes_on_the_results": {"notes": ["The basins leave out 2% of the cell, where the density is under 0.001 electrons per bohr³.", "The remaining notes are on the crystal's structure and ground state.", "The crystal's relaxation began in space group P-1 with 12 atoms in the primitive cell, and ended within 0.03 Å of the higher symmetry of space group P2/m."]}, "run_times": {"this_property": ["Our DFT code, r²SCAN single point with Bader charges (12 atoms, 210 k-points): 12 s on 16 vCPUs (Intel Xeon)."]}}